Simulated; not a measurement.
{"formula": "NdPO4", "space_group": "P2_1/c", "property": "the elastic constants, and the bulk, shear and Young's moduli, in a hybrid", "method": {"name": "small strains in a hybrid, starting from the crystal as relaxed in r²SCANh", "program": "dft", "run_in": "r²SCANh", "as_run": ["The DFT code strained the relaxed crystal in r²SCANh. Its stresses are corrected for a coarse k-mesh by runs of r²SCAN."], "in_general": "The crystal is strained slightly along each independent direction, in the hybrid that relaxed it and its own magnetic order. Each cell's atoms are relaxed on a coarse k-mesh, and r²SCAN's change of stress on a fine one corrects for that, except in a magnetic or correlated insulator, or where a strain nearly closes r²SCAN's gap. The moduli are Hill's means at 0 K. The DFT code relaxes the crystal and each strained cell's atoms, and gives the stresses. Our own scripts combine them and fit the constants.", "caveats": ["Our PAW files hold the 4f electrons of Nd in the core, as those of a trivalent ion, so its 4f moments and levels are left out unless a method treats that shell by name."]}, "notes": ["The DFT code strained the relaxed crystal in r²SCANh. Its stresses are corrected for a coarse k-mesh by runs of r²SCAN."], "values": {"bulk_modulus_in_GPa": 129, "shear_modulus_in_GPa": 64, "Young's_modulus_in_GPa": 164}, "structure": {"cell": {"a": 6.403, "b": 6.971, "c": 8.138, "beta": 126.22}, "sites": [["Nd", "4e", 0.1831, 0.1574, 0.2823], ["P", "4e", 0.3093, 0.6621, 0.1968], ["O", "4e", 0.1176, 0.6679, 0.6185], ["O", "4e", 0.1914, 0.5051, 0.2505], ["O", "4e", 0.3352, 0.6045, 0.0275], ["O", "4e", 0.4139, 0.2122, 0.1252]], "relaxed_in": "r²SCANh", "starting_structure": "a measured one from the Crystallography Open Database"}, "notes_on_the_results": {"notes": ["Elastic constants in GPa (atoms relaxed under strains of about 1%, x along a and y in the plane of a and b): C₁₁ = 276, C₁₂ = 73.8, C₁₃ = 77.4, C₂₂ = 240, C₂₃ = 77.4, C₃₃ = 206, C₄₄ = 58.7, C₅₅ = 53.5, C₆₆ = 55.7, C₁₅ = −0.6, C₂₅ = −19.5, C₃₅ = −16.2, C₄₆ = −14.8.", "A polycrystal, by Hill's mean: bulk modulus 129 GPa, shear modulus 63.6 GPa, Young's modulus 164 GPa, Poisson's ratio 0.29.", "Held at the hybrid's lattice and not its own, and with its atoms relaxed, r²SCAN gives a bulk modulus of 130 GPa and a shear modulus of 63.4 GPa."]}, "run_times": {"this_calculation": ["r²SCAN relaxation in a fixed cell for the elastic constants, 9 runs (24 atoms, 72 k-points): from 41 s (5 steps) to 90 s (6 steps) on 16 vCPUs, summing to 9.2 min.", "r²SCANh relaxation in a fixed cell for the elastic constants, 8 runs (24 atoms, 12 k-points): from 2.5 min to 6.4 min (both of those: 4 steps) on 16 vCPUs, summing to 30 min.", "r²SCAN single point for the elastic constants, 12 runs (24 atoms): from 4 s (12 k-points) to 25 s (72 k-points) on 4 vCPUs, summing to 2.3 min.", "r²SCAN single point for the elastic constants, 4 runs (24 atoms, 72 k-points): 5 to 8 s each on 16 vCPUs, summing to 28 s.", "Together these used 11 vCPU-hours."]}}